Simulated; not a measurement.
{"formula": "Zr6SbN", "space_group": "R-3", "property": "relaxed structure and formation energy", "method": {"name": "r²SCAN", "program": "dft", "known_error": "On compounds other than oxides and halides in our tests, it missed measured formation enthalpies by 0.06 eV per atom and volumes by 1.6% on average. Its competing phases and elements may have used any of our builds. Put on one zero, their energies agreed within 0.13 meV per atom in nine of ten, but about one magnetic run in fifty ended in another state."}, "notes": ["A learned potential took the relaxation's first steps, and DFT finished it. No distortion of lower symmetry was looked for, except any that an order of spins or orbitals brings, so the crystal may be unstable against one.", "The values with spin–orbit coupling rest on a further run, with no atom moved. All the others leave it out.", "The hull is built from a list of measured and predicted phases of these elements, in the same method. Most of those were relaxed by a learned potential and then loosely by DFT, which in a few left the potential's cell as it was.", "In our tests the cohesive energies of 22 transition metals missed by 0.4 eV per atom on average, and a compound carries its elements' errors in proportion.", "The states at the Fermi level are averaged over about 0.1 eV.", "The formation energy is relative to ω-Zr (lower in r²SCAN than its usual form), rhombohedral Sb and N₂ molecules.", "Our list of phases has no other structure of this formula, so none was compared."], "structure": {"cell": {"a": 8.611, "c": 7.642}, "sites": [["Zr", "18f", 0.0808, 0.5016, 0.3214], ["Sb", "3a", 0, 0, 0], ["N", "3b", 0, 0, 0.5]], "relaxed_in": "r²SCAN", "before_relaxation": {"source": "a calculated one from the Alexandria database", "space_group": "R-3", "cell": {"a": 8.63, "c": 7.689}, "sites": [["Zr", "18f", 0.0813, 0.4999, 0.3223], ["Sb", "3a", 0, 0, 0], ["N", "3b", 0, 0, 0.5]]}}, "values": {"formation_energy_eV_per_atom": -0.714, "energy_above_hull_meV_per_atom": 92, "cohesive_energy_eV_per_atom": 5.9, "band_gap_eV": 0.0, "states_at_fermi_level_per_eV_per_atom": 0.72, "unenhanced_sommerfeld_coefficient_mJ_per_K2_per_mol_of_atoms": 1.69, "density_g_per_cm3": 6.93, "volume_Å3_per_atom": 20.45, "magnetic_order": "none", "formation_energy_with_spin_orbit_eV_per_atom": -0.714, "band_gap_with_spin_orbit_eV": 0.0, "states_at_fermi_level_with_spin_orbit_per_eV_per_atom": 0.71, "dimensions_of_bonding": 3, "is_polar": false, "nearest_neighbours_Å": {"Zr–N": 2.25, "Zr–Sb": 3.11}, "neighbours": {"Zr": "1 N at 2.25 Å, 9 Zr at 3.04 to 3.35 Å and 2 Sb at 3.11 and 3.26 Å", "Sb": "12 Zr (6 at 3.11 and 6 at 3.26 Å) [cuboctahedron]", "N": "6 Zr at 2.25 Å [NZr₆ octahedron, angles 85 to 95°]"}, "lowest_mixture_of_other_formulas": [{"formula": "Zr3Sb", "space_group": "I-4", "share_of_atoms": 0.5, "formation_energy_eV_per_atom": -0.577, "structure_is_from": "the Materials Project"}, {"formula": "Zr4N", "space_group": "Cmce", "share_of_atoms": 0.312, "formation_energy_eV_per_atom": -0.83, "structure_is_from": "Alexandria"}, {"formula": "Zr2N", "space_group": "P4_2/mnm", "share_of_atoms": 0.188, "formation_energy_eV_per_atom": -1.38, "structure_is_from": "the Materials Project"}], "energy_above_that_mixture_meV_per_atom": 92}, "notes_on_the_results": {"notes": ["No lower state came from starting with parallel or opposed spins."]}, "run_times": {"relaxation_and_ground_state": ["The learned potential PET-MAD, first guess at the structure, which DFT may not use (8 atoms): 15 s on 4 vCPUs (AMD EPYC).", "r²SCAN single point, 8 runs (8 atoms): from 8 s (250 k-points, light settings) to 35 s (176 k-points, spin-polarised, light settings) on 4 vCPUs, summing to 2.5 min.", "r²SCAN single point, 4 runs (spin-polarised, light settings): from 7 s (16 atoms, 5×5×5 k-mesh) to 10 s (8 atoms, 176 k-points) on 16 vCPUs (AMD EPYC), summing to 36 s.", "r²SCAN relaxation (8 atoms, 275 k-points, 6 steps): 9 s on 16 vCPUs (AMD EPYC).", "r²SCAN single point with band energies (8 atoms, 7×7×7 k-mesh, bands at 222 k-points): 7 s on 16 vCPUs (AMD EPYC).", "r²SCAN single point with density of states (8 atoms, 128 k-points, 1,024-point k-mesh for the density of states): 6 s on 16 vCPUs (AMD EPYC).", "r²SCAN+SOC single point with density of states (8 atoms, 128 k-points, 1,024-point k-mesh for the density of states): 16 s on 16 vCPUs (AMD EPYC).", "Together these used 31 vCPU-minutes."]}}